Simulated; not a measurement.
{"formula": "V6PtAs", "space_group": "Pm-3", "property": "relaxed structure and formation energy", "method": {"name": "r²SCAN", "program": "dft", "known_error": "On magnetic metals in our tests, it missed measured formation enthalpies by 0.08 eV per atom and volumes by 2% on average. Its competing phases and elements may have used any of our builds. Put on one zero, their energies agreed within 0.13 meV per atom in nine of ten, but about one magnetic run in fifty ended in another state."}, "notes": ["A learned potential took the relaxation's first steps, and DFT finished it. No distortion of lower symmetry was looked for, except any that an order of spins or orbitals brings, so the crystal may be unstable against one.", "The values with spin–orbit coupling rest on a further run, with no atom moved and the spins started along c. All the others leave it out.", "The hull is built from a list of measured and predicted phases of these elements, in the same method. Most of those were relaxed by a learned potential and then loosely by DFT, which in a few left the potential's cell as it was.", "In our tests the cohesive energies of 22 transition metals missed by 0.4 eV per atom on average, and a compound carries its elements' errors in proportion.", "The states at the Fermi level are averaged over about 0.1 eV.", "The formation energy is relative to bcc V, fcc Pt and black As (not its usual form).", "Our list of phases has no other structure of this formula, so none was compared.", "r²SCAN can give a metal moments that are too large, or that the real one lacks, and can choose the wrong order."], "caution": "Some of these results are doubtful; see the notes after them.", "structure": {"cell": {"a": 4.764}, "sites": [["V", "6f", 0.2517, 0, 0.5], ["Pt", "1a", 0, 0, 0], ["As", "1b", 0.5, 0.5, 0.5]], "relaxed_in": "r²SCAN", "before_relaxation": {"source": "a calculated one from the Open Quantum Materials Database", "space_group": "Pm-3", "cell": {"a": 4.762}, "sites": [["V", "6f", 0.2524, 0, 0.5], ["Pt", "1a", 0, 0, 0], ["As", "1b", 0.5, 0.5, 0.5]]}}, "values": {"formation_energy_eV_per_atom": -0.463, "energy_above_hull_meV_per_atom": 46, "cohesive_energy_eV_per_atom": 5.04, "band_gap_eV": 0.0, "states_at_fermi_level_per_eV_per_atom": 1.1, "unenhanced_sommerfeld_coefficient_mJ_per_K2_per_mol_of_atoms": 2.6, "density_g_per_cm3": 8.84, "volume_Å3_per_atom": 13.51, "magnetic_order": "antiferromagnetic", "kind_of_order_is_decided_in_this_method": false, "net_moment_μB_per_formula_unit": 0.0, "formation_energy_with_spin_orbit_eV_per_atom": -0.47, "band_gap_with_spin_orbit_eV": 0.0, "states_at_fermi_level_with_spin_orbit_per_eV_per_atom": 1.18, "dimensions_of_bonding": 3, "is_polar": false, "nearest_neighbours_Å": {"V–V": 2.37, "V–As": 2.66, "V–Pt": 2.67}, "neighbours": {"V": "10 V (1 at 2.37, 1 at 2.40 and 8 at 2.92 Å), 2 As at 2.66 Å and 2 Pt at 2.67 Å", "Pt": "12 V at 2.67 Å [icosahedron]", "As": "12 V at 2.66 Å [AsV₁₂ icosahedron]"}, "lowest_mixture_of_other_formulas": [{"formula": "V3As", "space_group": "Pm-3n", "share_of_atoms": 0.5, "formation_energy_eV_per_atom": -0.527, "structure_is_from": "the Materials Project"}, {"formula": "V3Pt", "space_group": "Pm-3n", "share_of_atoms": 0.5, "formation_energy_eV_per_atom": -0.492, "structure_is_from": "the Materials Project"}], "energy_above_that_mixture_meV_per_atom": 46}, "notes_on_the_results": {"notes": ["The magnetic order is undecided, since the lowest states are too close to rank with confidence.", "In its magnetic order, a distortion strains the crystal by up to 0.2%, which is averaged out in the structure that is given."]}, "run_times": {"relaxation_and_ground_state": ["The learned potential PET-OMat, first guess at the structure, which DFT may not use (8 atoms): 8 s on 4 vCPUs (AMD EPYC).", "r²SCAN single point, 8 runs (8 atoms): from 6 s (5×5×5 k-mesh, spin-polarised) to 51 s (432 k-points, spin-polarised, light settings) on 4 vCPUs (AMD EPYC), summing to 3.8 min.", "r²SCAN single point, 6 runs (spin-polarised): from 13 s (16 atoms, 216 k-points, light settings) to 66 s (16 atoms, 432 k-points) on 16 vCPUs (AMD EPYC), summing to 2.8 min.", "r²SCAN relaxation, 2 runs (spin-polarised): 9 s (8 atoms, 432 k-points, 4 steps) and 57 s (16 atoms, 180 k-points, 6 steps) on 16 vCPUs (AMD EPYC).", "r²SCAN single point with band energies (16 atoms, 432 k-points, bands at 171 k-points, spin-polarised): 90 s on 16 vCPUs (AMD EPYC).", "r²SCAN single point with density of states (16 atoms, 90 k-points, 720-point k-mesh for the density of states, spin-polarised): 38 s on 16 vCPUs (AMD EPYC).", "r²SCAN+SOC single point with density of states (16 atoms, 90 k-points, 720-point k-mesh for the density of states): 1.9 min on 16 vCPUs (AMD EPYC).", "Together these used 2.4 vCPU-hours."]}}